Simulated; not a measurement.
{"formula": "CaYPd5Ge2", "space_group": "P4/mmm", "property": "optical response and colour of a metal", "method": {"name": "r²SCAN", "program": "dft", "known_error": "In our tests on 21 metals, its reflectance near 633 nm missed the measured one by 4 percentage points in the median, but by 19 to 28 in copper, TiN and AuAl₂, and in an earlier test by 38 in VN."}, "notes": ["The spectrum is that of independent particles, without local fields or spin–orbit coupling. The free electrons' damping isn't calculated, but taken as 0.1 eV. The transitions between bands are smeared by 0.1 eV, and their lifetimes, which would smooth peaks and dips, are left out.", "A reflectance is a flat surface's at normal incidence, and the colour is that of its mirror reflection in daylight. They and ε are means over polarisations. The film is free-standing and has that mean ε, and the sunlight is AM1.5G. The sphere is far smaller than the wavelength, and a value for a range is a mean over photon energy.", "The lowest plasmon is taken as the first energy at which ε₁ rises through zero with an ε₂ under 2, or under 5 if that zero is sharp. The strongest peak of energy loss can lie far higher. Over 8 eV ε₁ often grazes zero, so the plasmon can be many eV wide, and another zero could have counted. Its energy hasn't been tested against measurement."], "structure": {"cell": {"a": 4.235, "c": 8.921}, "sites": [["Ca", "1a", 0, 0, 0], ["Y", "1b", 0, 0, 0.5], ["Pd", "1c", 0.5, 0.5, 0], ["Pd", "4i", 0, 0.5, 0.2273], ["Ge", "2h", 0.5, 0.5, 0.3625]], "relaxed_in": "r²SCAN", "starting_structure": "a calculated one from the Alexandria database"}, "values": {"unscreened_plasma_energy_of_free_electrons_eV": 4.37, "polarisation_of_plasmon_and_onset": "none, as they are those of the mean ε", "lowest_plasmon_eV": 11.63, "interband_onset_eV": null, "reflectance_percent": {"450 nm": 47, "550 nm": 58, "633 nm": 66, "650 nm": 67}, "permittivity_at_633_nm": {"ε1": -10, "ε2": 15}, "interband_ε2": {"0.5 eV": 55, "0.75 eV": 36, "1 eV": 27, "1.25 eV": 31, "1.5 eV": 28, "2 eV": 14, "3 eV": 10, "5 eV": 5.5}, "plasmonic_quality_−ε1/ε2_at_633_nm": 0.69, "colour_CIELAB": {"L*": 81, "a*": 4, "b*": 11, "C*": 12}, "sunlight_absorbed_by_an_opaque_piece_percent": 38, "daylight_through_a_10_nm_film_percent": 34, "width_of_hyperbolic_range_eV": 0.0, "absorption_of_a_small_sphere_in_water_um2_per_um3": {"400 to 700 nm": 23, "700 to 1350 nm": 4.8}, "mean_interband_ε2_from_800_to_2500_nm": 33}, "ground_state": {"method": "r²SCAN", "program": "dft", "energy_above_hull_meV_per_atom": 71, "magnetic_order": "none"}, "notes_on_the_results": {"notes": ["The mean ε₁ first rises through zero at 4.95 eV, but with an ε₂ of 5.5 that is too damped to count as a plasmon. The lowest zero that is sharp, or has little loss, is the plasmon at 11.63 eV.", "The mean ε₂ of the transitions between bands is already over 1 at 0.3 eV, the lowest energy that is looked at, so no onset is given. A clear window, in which it stays under 1 just above the plasmon, is looked for only where the plasmon lies under 5 eV.", "At 633 nm, depending on the polarisation, it reflects 64% across c and 69% along c, a contrast of 5 points.", "The absorption of a small sphere of it in water has no strong, clear peak between 0.5 and 5 eV, but rises to 68 μm² per μm³ by 5 eV. The sphere's plasmon needs ε₁ near −3.5 and a small ε₂.", "From 4.02 eV to 4.91 eV, ε₁ is negative for one polarisation and positive for another, and that is the widest of several such stretches. But to count as hyperbolic it has to be larger in size than ε₂ in both, and no such range is 0.05 eV wide. Within that stretch it comes nearest at 4.16 eV, where ε is −0.94 + 6.1i across c and 0.93 + 5.8i along c."]}, "run_times": {"this_property": ["r²SCAN single point with independent-particle optics (9 atoms, 384 k-points, 192-point k-mesh for the optics, 154 bands, k·p interpolation between the k-points): 2.6 min on 4 vCPUs (Intel Xeon)."]}}